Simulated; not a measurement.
{"formula": "MoMnRuAl", "space_group": "F-43m", "property": "altermagnetism and spin splitting", "method": {"name": "r²SCAN", "program": "dft", "known_error": "Its classing of a given order agreed with a second analysis for all 137 antiferromagnets in our tests, so it is as sure as the calculated order and structure."}, "notes": ["The remaining notes are on the crystal's structure and ground state.", "r²SCAN can give a metal moments that are too large, or that the real one lacks, and can choose the wrong order."], "values": {"is_altermagnet": false, "largest_spin_moment_within_a_sphere_μB": 3.3}, "structure": {"cell": {"a": 6.089}, "sites": [["Mo", "4a", 0, 0, 0], ["Mn", "4c", 0.25, 0.25, 0.25], ["Ru", "4d", 0.75, 0.75, 0.75], ["Al", "4b", 0.5, 0.5, 0.5]], "relaxed_in": "r²SCAN", "starting_structure": "a calculated one from the Open Quantum Materials Database"}, "ground_state": {"method": "r²SCAN", "program": "dft", "energy_above_hull_meV_per_atom": 165, "magnetic_order": "antiferromagnetic"}, "notes_on_the_results": {"notes": ["In the calculated order, spins are opposed in 2/3 of the Mn–Mn pairs at 4.31 Å and in none at 6.09 Å. The real crystal's pattern can be another.", "It isn't an altermagnet, since a translation takes one spin's atoms to the other's, which makes the two spins' bands the same at every k-point. None of the orders that were searched is one."]}}